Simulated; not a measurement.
{"formula": "Ta4MoAs4", "space_group": "I4/m", "property": "Bader charges", "method": {"name": "r²SCAN, with Bader's analysis of the density", "program": "our DFT code", "known_error": "In our tests on over 100 crystals, our DFT code's and VASP's mean charges of an element differed by 0.01 e in the median, and by about 0.3 e at most, in perchlorates, where our DFT code's match a calculation with all the electrons."}, "notes": ["A Bader charge is not an oxidation state: in a salt it's usually smaller, and in an alloy it also counts how the atoms share the space.", "Our own script averages the atoms' charges, and gives any maximum of the density on a bond between two like atoms of a non-metal or metalloid to those atoms.", "Electrons between the atoms, as in an electride, count as an atom's unless the density has a maximum there.", "The values leave out spin–orbit coupling."], "values": {"mean_charges_e": {"Ta": 1.1, "Mo": -0.04, "As": -1.09}, "mean_basin_volumes_Å3": {"Ta": 14.7, "Mo": 15.9, "As": 22.4}}, "structure": {"cell": {"a": 9.749, "c": 3.455}, "sites": [["Ta", "8h", 0.3074, 0.3737, 0], ["Mo", "2a", 0, 0, 0], ["As", "8h", 0.0542, 0.2829, 0]], "relaxed_in": "r²SCAN", "starting_structure": "a calculated one, made by putting other elements into a structure from the Materials Project or the Crystallography Open Database and relaxing it with the learned potential PET-OMat"}, "ground_state": {"method": "r²SCAN", "program": "our DFT code", "energy_above_hull_meV_per_atom": 0, "magnetic_order": "none"}, "run_times": {"this_property": ["Our DFT code, r²SCAN single point with Bader charges (9 atoms, 625 k-points): 37 s on 4 vCPUs (AMD EPYC)."]}}